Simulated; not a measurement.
{"formula": "DyNiGe3", "space_group": "Cmmm", "property": "Bader charges", "method": {"name": "r²SCAN, with Bader's analysis of the density", "program": "our DFT code", "known_error": "In our tests on ten compounds of lanthanides with 4f in the core, our DFT code's charge on the lanthanide was 0.03 to 0.08 e higher than VASP's, and no other element's differed by more."}, "notes": ["Sites are numbered by element in the order of the structure's list, and are given only where an element's atoms differ by 0.05 e or more.", "A Bader charge is not an oxidation state: in a salt it's usually smaller, and in an alloy it also counts how the atoms share the space.", "Our own script averages the atoms' charges, and gives any maximum of the density on a bond between two like atoms of a non-metal or metalloid to those atoms.", "Electrons between the atoms, as in an electride, count as an atom's unless the density has a maximum there.", "The remaining notes are on the crystal's structure and ground state.", "Dy is calculated as trivalent, with its 4f electrons held in the core, so their moment and levels are left out. Its PAW file is pslibrary's, regenerated with an added f projector that was set by agreement with VASP."], "structure": {"cell": {"a": 4.066, "b": 21.454, "c": 4.067}, "sites": [["Dy", "4i", 0, 0.1684, 0], ["Ni", "4j", 0, 0.3897, 0.5], ["Ge", "4i", 0, 0.4427, 0], ["Ge", "4j", 0, 0.0575, 0.5], ["Ge", "4j", 0, 0.2835, 0.5]], "relaxed_in": "r²SCAN", "starting_structure": "a calculated one from the Materials Project"}, "values": {"mean_charges_e": {"Dy": 1.58, "Ni": -0.54, "Ge": -0.35}, "charges_of_unlike_sites_e": {"Ge1": -0.1, "Ge2": -0.1, "Ge3": -0.84}, "mean_basin_volumes_Å3": {"Dy": 16.6, "Ni": 14.0, "Ge": 19.4}}, "ground_state": {"method": "r²SCAN", "program": "our DFT code", "energy_above_hull_meV_per_atom": 0, "magnetic_order_without_4f_moments": "none"}, "run_times": {"this_property": ["Our DFT code, r²SCAN single point with Bader charges (10 atoms, 560 k-points): 49 s on 4 vCPUs (AMD EPYC)."]}}